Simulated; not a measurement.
{"material": "amorphous B₅₃Si₄₁P₆ oxide", "nominal_atomic_percent": {"B": 19.17, "O": 63.83, "P": 2.17, "Si": 14.83}, "how_its_cells_were_made": "The learned potential PET-MAD-S 1.6 cooled 6 melts of about 100 atoms (starting temperature 4200 to 4500 K) at 110 to 120 K/ps, with its pressure corrected to DFT's, to 45% of their starting temperature, and then to 300 K in a few ps. VASP, in r²SCAN+rVV10 without spin, then relaxed each glass's atoms and volume at 0 K. Springs kept the hot anions from pairing. So fast a quench leaves more disorder than a real glass has, and the composition may really crystallise or unmix.", "cell": "Number 4 of 6. One cell's values scatter about the glass's.", "atoms_in_the_cell": {"B": 19, "O": 64, "P": 3, "Si": 14}, "structure": {"method": "A learned potential's quench, last relaxed in r²SCAN+rVV10 by our DFT code.", "cubic_cell_side_angstrom": 10.893, "positions_angstrom": {"B": [[8.73, 10.74, 2.06], [4.95, 8.78, 6.39], [2.7, 7.72, 2.22], [1.17, 3.13, 7.08], [9.95, 8.7, 0.28], [2.05, 9.85, 3.14], [1.43, 5.77, 2.81], [7.63, 9.62, 0.19], [3.86, 2.68, 8.48], [9.69, 6.67, 1.52], [10.55, 4.23, 3.76], [3.14, 6.49, 9.12], [9.13, 3.07, 5.31], [0.64, 10.01, 9.82], [4.13, 4.49, 6.7], [5.86, 5.78, 2.51], [0.54, 1.15, 8.62], [2.77, 3.16, 5.11], [5.7, 0.04, 3.47]], "O": [[9.99, 2.3, 6.05], [0.72, 4.42, 7.14], [4.01, 9.55, 9.72], [10.48, 7.58, 0.84], [9.55, 5.4, 1.05], [3.33, 1.94, 1.37], [1.57, 5.27, 1.51], [6.65, 5.51, 1.39], [8.6, 8.69, 10.88], [6.44, 9.41, 10.43], [1.09, 2.31, 8.18], [4.02, 2.64, 9.83], [10.54, 3.24, 2.83], [0.59, 5.24, 3.72], [3.79, 1.51, 7.75], [0.91, 8.99, 8.97], [3.74, 3.9, 7.89], [5.52, 8.09, 7.42], [2.09, 6.91, 3.15], [9.67, 2.89, 0.4], [9.36, 1.01, 2.34], [3.95, 4.74, 0.84], [2.83, 9.06, 2.34], [8.28, 0.33, 6.3], [10.24, 0.68, 8.09], [6.97, 6.09, 8.35], [9.64, 4.23, 4.78], [1.12, 0.39, 9.59], [3.16, 7.17, 1.05], [5.15, 0.55, 0.12], [7.35, 8.15, 4.21], [2.82, 2.72, 3.83], [6.85, 3.56, 7.95], [10.68, 4.68, 9.61], [4.47, 10.06, 6.58], [7.93, 3.25, 2.31], [10.8, 6.78, 7.98], [4.77, 1.01, 3.35], [1.8, 2.69, 5.95], [5.51, 9.65, 3.03], [1.08, 9.27, 3.88], [10.72, 9.79, 10.89], [9.82, 8.33, 4.93], [9.07, 9.61, 2.75], [4.92, 5.6, 6.73], [7.85, 2.65, 5.08], [5.87, 1.34, 6.29], [10.79, 10.7, 5.7], [2.21, 0.3, 3.17], [2.54, 7.11, 8.07], [5.67, 4.56, 3.16], [5.83, 2.85, 0.92], [8.1, 4.56, 9.93], [6.89, 0.36, 4.08], [4.89, 8.24, 5.14], [4.49, 6.41, 9.21], [9.14, 6.98, 2.72], [9.01, 4.88, 7.63], [1.12, 8.48, 6.39], [2.33, 5.88, 10.08], [5.84, 0.11, 8.67], [5.39, 7.0, 2.88], [3.7, 4.08, 5.49], [7.81, 10.68, 1.04]], "P": [[2.85, 5.67, 0.65], [7.66, 4.68, 8.43], [5.23, 10.3, 9.96]], "Si": [[6.52, 3.92, 1.89], [8.85, 8.28, 3.65], [9.81, 0.75, 6.54], [5.46, 6.55, 7.91], [3.28, 1.48, 2.92], [7.21, 1.21, 5.44], [5.79, 8.25, 3.81], [4.55, 2.08, 0.33], [1.12, 7.85, 7.86], [9.54, 4.39, 10.7], [4.97, 0.5, 7.33], [10.56, 5.2, 8.08], [0.26, 9.2, 5.24], [9.34, 2.58, 1.96]]}}, "density": {"method": "The volume that VASP's r²SCAN+rVV10 gave after the learned potential's quench.", "known_error": "It was 4% from the measured density (root mean square) in 45 oxide glasses and dense films.", "g_per_cm3": 2.2}, "thermal_conductivity": {"method": "Calculated by the harmonic theory of Allen and Feldman, in r²SCAN+rVV10 without spin, by our plane-wave PAW DFT code. That relaxed the cell's atoms again at its volume, to 0.003 eV/Å, and found its force constants by perturbation theory, at 500 eV and Γ. They were interpolated to 4×4×4 wavevectors, with the long-ranged forces of the Born charges. A mode's diffusivity sums its couplings to the others by the heat flux, and we gave that sum's delta function a Gaussian's standard deviation of 1.8 meV, which is four spacings of the lower half of the modes. The modes have Bose–Einstein statistics, and the structure is frozen at every temperature. Anharmonicity, the long free paths of sound waves, any electrons' heat and a film's interfaces are left out.", "known_error": "It usually reads low, and it failed its check on films. For about 55 bulk oxide glasses at room temperature, it gave a median 0.8 of the measured value, and 0.65 to 1.1 for eight in ten. About a quarter of those were measured as diffusivities, which we multiplied by our own heat capacities. For 19 oxide and nitride films the median was 0.8 too, but that range was 0.5 to 1.6, and it predicted the changes between one laboratory's films no better than assuming none. In–Zn and In–Ga–Zn oxides read 0.45 to 0.75, and no oxide of Hf or Zr could be checked. Other temperatures are nearly unchecked, and the cold values can be much lower still, as Si₃N₄'s was at 100 K.", "at_300_k_w_per_m_k": 0.668, "along_x_y_and_z_at_300_k_w_per_m_k": [0.569, 0.781, 0.656], "by_temperature_w_per_m_k": {"100 K": 0.328, "150 K": 0.446, "200 K": 0.538, "250 K": 0.61, "300 K": 0.668, "400 K": 0.757, "500 K": 0.82, "600 K": 0.865}}, "dielectric_response": {"method": "Perturbation theory in r²SCAN+rVV10 by our DFT code, on a shifted 2×2×2 mesh, with the ions' part from the harmonic modes at Γ. One soft mode can dominate that part in a cell.", "known_error": "These weren't themselves checked against measurements. In 356 oxide cells both constants were a median 2% above those of a method in VASP, whose static constant erred by about 25% against measured oxides. That one was 1.6 to 1.8 times too high for five of nine films with much La or Zr, and only 0.4 to 0.6 of the four highest measured constants, those of Nb₂O₅, SrTa₂O₆, LaLuO₃ and a bismuth borate.", "electronic_dielectric_constant": 2.24, "static_dielectric_constant": 3.85, "mean_born_charges_e": {"B": 2.26, "O": -1.55, "P": 3.37, "Si": 3.31}}, "run_times": ["r²SCAN+rVV10 relaxation, perturbation theory with a field and Allen–Feldman sums in our DFT code (100 atoms): 358 s on 16 vCPUs (AMD EPYC)."]}